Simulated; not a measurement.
{"material": "amorphous Ge₃₉Si₁₃Se₄₈", "family": "chalcogenide glasses", "design": {"Ge": 39, "As": 0, "Sb": 0, "Si": 13, "Ga": 0, "chalcogens": {"Se": 100}}, "nominal_atomic_percent": {"Ge": 39, "Si": 13, "Se": 48.0}, "method": "A learned potential (a NEP fitted to r²SCAN-D3) cooled 16 melts of about 400 atoms from 1400 K at 0.5 K/ps in LAMMPS. The melts were cooled under 0.1 GPa, which was then released. The densities and neighbours are the potential's, at 300 K, over the 16 that stayed amorphous. The mean coordination counts an atom's neighbours, which lie within 1.18 times the sum of the covalent radii. The neighbours are counted in the same way. The rest are means over small cells, which the potential quenched faster. r²SCAN-D3 in the DFT code relaxed the atoms without spin, in a cell whose volume the potential had set, and HSE06 was run on the result. A gap lies between a cell's highest filled and lowest empty levels at Γ. The gap without tail states leaves about four orbitals per hundred atoms out of each band. The formation energy is from the elements' crystals, with no correction. The quench is many orders of magnitude faster than any real melt's, and the glass has no hydrogen or pores, so a deposited film may be denser or lighter. This composition may crystallise or unmix when it is really melted. In tests r²SCAN-D3 lowered the potential's resting cells by 20 to 75 meV/atom, so the potential's structures are approximate.", "check_against_measurements": {"summary": "This method's density was compared with 44 bulk chalcogenide glasses. It was 5% low on average and 12% low at worst, and a change between any two was off by 4.4% (root mean square). Between like glasses of one series it did no better than keeping the volume of an atom constant. The error follows the composition, for a reason that is unchecked. Ge–As–Se glasses with at most 25% Ge and at least 60% Se were 6 to 10% too light and GeS₂ 12%, while selenides with 33 to 40% Ge were within 2%, glasses with Ga within about 3%, and tellurides 0 to 5% too light. The number density is the same quantity over the known mean mass, so it has the same errors. No deposited film was compared, and nor was any gap, formation energy or coordination number.", "properties": {"density": {"bar": "met", "least_change_taken_as_resolved": "13%"}, "number density": {"bar": "met", "least_change_taken_as_resolved": "13%"}}}, "density_g_per_cm3": {"mean": 4.206, "standard_error": 0.013}, "atoms_per_nm3": {"mean": 36.245, "standard_error": 0.11}, "mean_coordination": {"mean": 3.045, "standard_error": 0.005}, "formation_energy_ev_per_atom": {"mean": -0.145, "standard_error": 0.005}, "r2scan_gap_ev": {"mean": 0.727, "standard_error": 0.063}, "r2scan_gap_without_tail_states_ev": {"mean": 1.499, "standard_error": 0.037}, "hse06_gap_ev": {"mean": 1.014, "standard_error": 0.076}, "hse06_gap_without_tail_states_ev": {"mean": 1.867, "standard_error": 0.042}, "each_glass_density_g_per_cm3": [4.201, 4.225, 4.181, 4.222, 4.182, 4.199, 4.163, 4.09, 4.182, 4.232, 4.289, 4.299, 4.221, 4.166, 4.259, 4.184], "neighbours": {"Ge": {"Ge": {"number": 1.903, "distance_angstrom": 2.521}, "Si": {"number": 0.155, "distance_angstrom": 2.429}, "Se": {"number": 1.653, "distance_angstrom": 2.502}}, "Si": {"Ge": {"number": 0.464, "distance_angstrom": 2.429}, "Si": {"number": 0.204, "distance_angstrom": 2.35}, "Se": {"number": 3.332, "distance_angstrom": 2.298}}, "Se": {"Ge": {"number": 1.343, "distance_angstrom": 2.502}, "Si": {"number": 0.902, "distance_angstrom": 2.298}}}, "small_cells": {"asked": 6, "relaxed": 6, "with_hse06": 6, "whose_relaxation_ended_early": 0, "with_crystalline_order": 0}, "run_times": ["a learned potential's quench at 0.5 K/ps in LAMMPS, 4 melts to a run, 4 runs (400 atoms): 4,864 to 7,209 s each on 4 vCPUs (AMD EPYC, Intel Xeon).", "a learned potential's quench of 6 small cells in LAMMPS (79 atoms): 254 s on 4 vCPUs (AMD EPYC).", "r²SCAN-D3 relaxation, 6 runs (79 to 81 atoms): 63 to 226 s each on 16 vCPUs (AMD EPYC, Intel Xeon).", "r²SCAN-D3 single point, 6 runs (79 to 81 atoms): 9 to 20 s each on 16 vCPUs (AMD EPYC, Intel Xeon).", "HSE06 single point, 6 runs (79 to 81 atoms): 21 to 48 s each on 16 vCPUs (AMD EPYC, Intel Xeon)."]}